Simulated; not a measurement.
{"formula": "V3MnRh4", "space_group": "Pmc2_1", "property": "magnetic ground state among collinear orders", "method": {"name": "r²SCAN", "program": "dft", "known_error": "On metals of V to Ni other than oxides and halides in our tests, it told rightly whether a magnet has a net moment or is an antiferromagnet in 82 of 96, made strong magnets' net moments 14% too large on average, and gave moments to 13 of 22 that have no magnetic order. Its competing phases and elements may have used any of our builds. Put on one zero, their energies agreed within 0.13 meV per atom in nine of ten, but about one magnetic run in fifty ended in another state."}, "notes": ["The moments are spins alone, and a site's is that within a sphere whose radius is about 0.4 of its atom's shortest bond.", "A label such as V2 counts that element's sites, in the structure's order.", "The polarisation is averaged over about 0.1 eV.", "Moments that are too large can reverse the polarisation's sign, as they do in iron.", "In our tests r²SCAN made most magnetic metals' net moments too large, a few by over half. A weak moment can be several times too large, and even a large one may not be real."], "caution": "Some of these results are doubtful; see the notes after them.", "structure": {"cell": {"a": 5.639, "b": 4.414, "c": 8.757}, "sites": [["V", "2a", 0, 0.0589, 0], ["V", "2a", 0, 0.4381, 0.2158], ["V", "2b", 0.5, 0.0624, 0.0031], ["Mn", "2b", 0.5, 0.4335, 0.2116], ["Rh", "4c", 0.2461, 0.0744, 0.7477], ["Rh", "4c", 0.2462, 0.4333, 0.4635]], "relaxed_in": "r²SCAN", "starting_structure": "a calculated one from the Alexandria database"}, "values": {"magnetic_order": "ferrimagnetic", "kind_of_order_is_decided_in_this_method": true, "net_moment_μB_per_formula_unit": 0.91, "magnetisation_T": 0.098, "site_moments_μB": {"V2": -0.45, "V1": -1.15, "V3": -1.33, "Mn": 3.54, "Rh1": 0.19, "Rh2": 0.17}, "spin_polarisation_at_fermi_level_percent": 1}, "ground_state": {"method": "r²SCAN", "program": "dft", "energy_above_hull_meV_per_atom": 25}, "notes_on_the_results": {"notes": ["By their coarse meshes of k-points, the list's energies can be several meV off.", "The crystal's relaxation began in space group Pmma with 16 atoms in the primitive cell, and didn't keep that symmetry.", "Spins are opposed in all of the Mn–V3 pairs at 2.45 Å and in none of the V1–V3 pairs at 2.82 Å.", "This is the lowest state found from 46 collinear starts. The list's distances and energies, per magnetic atom, are from rougher runs with fewer k-points, on one structure from earlier in the search, far from the final one. The lowest of them had no final run. Some spins of a parallel start turned over by themselves, so there is no relaxed parallel state to compare with. One of the rougher runs did end with its spins parallel on Mn with V1 and V3 opposed (1.3 μB on V), at −23 on the list's scale. The list leaves out further states, from −47 up. The atoms that count as magnetic here are 2/3 of the V and all of the Mn.", "The state that parallel spins led to gains 103 meV per magnetic atom by a distortion that changes the crystal's symmetry, to which an opposed order led."]}}